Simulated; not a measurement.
{"formula": "YSb3O9", "space_group": "Cmcm", "property": "spin–orbit splittings at the band edges", "method": {"name": "r²SCAN with spin–orbit coupling", "program": "dft", "known_error": "In our tests on 11 semiconductors with no atom heavier than tellurium, r²SCAN's split-off energies were typically 5% under the measured ones (in Carrier and Wei, arXiv:cond-mat/0403409), while its gaps are usually too narrow, and its spin splittings have had only one test against measurement (Sakano et al., arXiv:1205.3005)."}, "notes": ["The bands, and so the gap, were made self-consistent with spin–orbit coupling, with no atom moved.", "The crystal has an inversion, which with time reversal keeps every level twofold, so no band's spins are split.", "Coordinates of k are in the reciprocal axes of the conventional cell.", "The remaining notes are on the crystal's structure and ground state.", "The gap in r²SCAN is typically 20 to 30% too narrow, by our tests."], "values": {"r²SCAN_gap_without_the_coupling_eV": 2.45, "r²SCAN_gap_with_the_coupling_eV": 2.46, "valence_top_at": "near k = (0, 0, 0.42)", "conduction_bottom_at": "Γ", "valence_spin_splitting_meV": 0, "valence_spin_splitting_coefficient_α_eV_Å": 0, "conduction_spin_splitting_meV": 0, "conduction_spin_splitting_coefficient_α_eV_Å": 0}, "structure": {"cell": {"a": 6.545, "b": 8.787, "c": 11.465}, "sites": [["Y", "4c", 0, 0.253, 0.25], ["Sb", "4a", 0, 0, 0], ["Sb", "8f", 0, 0.3769, 0.593], ["O", "4c", 0, 0.5472, 0.25], ["O", "8f", 0, 0.1613, 0.6201], ["O", "8f", 0, 0.3932, 0.076], ["O", "16h", 0.194, 0.1161, 0.1031]], "relaxed_in": "r²SCAN", "starting_structure": "a guess, made by putting other elements into another crystal's structure, and relaxing or resizing it with learned potentials"}, "ground_state": {"method": "r²SCAN", "program": "dft", "energy_above_hull_meV_per_atom": 26, "magnetic_order": "none"}, "notes_on_the_results": {"notes": ["Without the coupling, neither edge is a threefold level that lies clear of the other bands, so no split-off energy is given.", "The remaining notes are on the crystal's structure and ground state.", "The crystal lies 26 meV per atom above another structure of this formula, one built by analogy with a form of YTa₃O₉, in space group P2_1/m."]}, "run_times": {"this_property": ["r²SCAN+SOC single point with band energies (26 atoms, 30 k-points, with a search for the band edges over many further k-points): 28 s on 16 vCPUs (AMD EPYC)."]}}